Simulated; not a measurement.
{"material": "amorphous P₈Se₉₂", "family": "infrared chalcogenide glasses", "design": {"base": "Se", "second": "P", "second_percent": 8, "third": null, "third_percent": 0, "fourth": null, "fourth_percent": 0}, "nominal_atomic_percent": {"P": 8.0, "Se": 92.0}, "method": "One cell of this glass, which learned potentials quenched from the melt and DFT then relaxed. One cell's values scatter about the glass's. The melts were cooled under a load, which was chosen to bring six trial glasses near their measured densities. So fast a quench leaves more disorder than a real glass has, and the composition may really crystallise or unmix. VASP then calculated the cells in r²SCAN+rVV10 at one k-point, without spin. A cell counts as relaxed if no force is over 0.15 eV/Å. A learned potential proposes how the ions follow a strain or a field, and directions in which it slides are pinned. That can leave one cell's modulus a fifth too high. The moduli are Voigt's averages, an upper bound. Neighbours are counted within 0.4 Å of the sum of their covalent radii but not across four-membered rings, and their means are over the atoms. The mean bond length averages each kind of bond's median. The formation energy is from the elements' crystals and molecules, whose runs had their own cutoff and k-meshes, with no correction. The electrons' responses are plain r²SCAN's. The spectrum is of independent electrons on a finer mesh, with the empty bands raised by HSE06's shift. Tauc's line is fitted where α is 100,000 to 400,000 per cm. The index is at 1550 nm, from that spectrum alone. The index leaves out the defects' absorption, below the Tauc gap or under 0.25 eV in r²SCAN. A nearly gapless cell's index can be a fifth from the others'.", "check_against_measurements": {"summary": "Against measurements on chalcogenide films and glasses, this method's mean error, and its root-mean-square error in a change, were: density 3% low and 4% (32 cases, and 1 with no value); Young's modulus 14% low and 20% (32 cases); index 7% high and 11% (18 cases); dielectric constant κ 4% high and 24% (8 cases, and 2 with no value); Tauc gap 22% low and 29% (27 cases). Over amorphous materials of all sorts, they were 1% high and 2% for 50 bond lengths, and 1% high and 13% for 53 coordination numbers. Between like materials the Tauc gap did no better than predicting no change. There were too few cases to judge dielectric constant κ. No formation energy or thermal conductivity was compared.", "properties": {"density": {"bar": "met", "least_change_taken_as_resolved": "10%"}, "Young's modulus": {"bar": "missed, with an error in a change of 20%, against a bar of 13% and 44% for predicting no change", "least_change_taken_as_resolved": "22%"}, "refractive index": {"bar": "missed, with an error in a change of 11%, against a bar of 3.5% and 22% for predicting no change", "least_change_taken_as_resolved": "13%"}, "mean bond length": {"bar": "missed, with an error in a change of 2.7% among films, against a bar of 2% and 22% for predicting no change", "least_change_taken_as_resolved": "4%"}, "mean coordination number": {"bar": "missed, with an error in a change of 13% (15% among films), against a bar of 10% and 69% for predicting no change", "least_change_taken_as_resolved": "17%"}}, "failed": {"Tauc gap, between like materials": "an error in a change of 29%, against a bar of 9% and 24% for predicting no change"}}, "atoms_in_the_cell": {"P": 8, "Se": 92}, "density_g_per_cm3": 4.139, "youngs_modulus_gpa": 12.088, "mean_coordination": 2.08, "mean_bond_length_angstrom": 2.34, "formation_energy_ev_per_atom": 0.074, "static_dielectric_constant": 9.457, "refractive_index": 2.68, "tauc_gap_ev": 1.432, "bulk_modulus_gpa": 11.127, "shear_modulus_gpa": 4.583, "electronic_dielectric_constant": 7.056, "hse06_gap_between_levels_at_gamma_ev": 1.647, "failures": [], "structure_from_the_learned_potential": {"cubic_cell_side_angstrom": 14.523, "positions_angstrom": {"P": [[7.452, 14.273, 13.169], [9.012, 12.488, 11.345], [12.539, 3.727, 2.11], [1.472, 11.355, 6.785], [14.003, 1.044, 13.39], [10.34, 4.159, 12.622], [0.556, 2.546, 0.164], [2.975, 14.341, 6.985]], "Se": [[2.032, 10.347, 12.012], [12.346, 4.882, 9.88], [3.394, 7.948, 2.989], [6.39, 6.918, 4.654], [6.303, 0.549, 5.149], [3.58, 6.669, 7.372], [10.55, 9.601, 3.129], [10.165, 6.291, 6.051], [5.063, 3.744, 8.516], [5.389, 13.96, 1.957], [13.789, 4.372, 6.882], [0.585, 12.376, 4.933], [11.504, 13.797, 8.994], [3.611, 12.228, 6.57], [7.703, 0.548, 7.012], [13.41, 7.879, 11.719], [2.479, 2.781, 6.244], [13.996, 9.234, 9.929], [0.496, 12.81, 0.899], [0.666, 8.127, 0.381], [3.127, 7.642, 9.619], [7.185, 8.578, 1.311], [2.725, 10.151, 2.537], [2.478, 2.065, 11.784], [3.617, 9.292, 13.423], [2.721, 3.656, 8.431], [5.735, 2.853, 4.764], [6.963, 12.208, 12.354], [1.772, 9.342, 5.756], [4.47, 5.603, 4.569], [12.117, 11.247, 11.677], [0.113, 2.109, 11.502], [12.094, 8.484, 8.652], [12.177, 0.487, 1.785], [8.796, 9.172, 11.027], [2.961, 5.912, 11.127], [4.936, 4.983, 0.99], [9.083, 7.445, 12.615], [7.551, 11.433, 7.013], [5.805, 1.991, 9.87], [8.748, 4.401, 6.458], [12.636, 9.249, 6.549], [3.946, 8.821, 6.61], [5.532, 0.981, 13.093], [6.628, 9.026, 10.216], [7.617, 6.642, 2.708], [12.712, 12.794, 1.223], [11.605, 2.996, 11.088], [5.156, 5.216, 11.764], [8.981, 12.886, 4.017], [8.333, 14.23, 0.555], [10.373, 4.244, 1.493], [5.73, 6.314, 13.762], [14.176, 5.741, 11.101], [12.705, 2.294, 6.959], [12.958, 8.258, 0.976], [11.151, 1.847, 5.219], [4.097, 10.729, 0.689], [9.225, 8.525, 0.176], [8.816, 0.315, 11.458], [13.695, 4.336, 0.154], [0.951, 4.313, 5.266], [7.01, 11.776, 4.774], [3.29, 11.081, 10.163], [11.41, 11.239, 6.154], [3.495, 14.388, 3.256], [12.973, 13.217, 10.723], [6.915, 7.969, 8.094], [13.022, 5.5, 3.45], [7.464, 3.428, 3.256], [1.737, 14.177, 8.934], [0.742, 1.832, 2.282], [2.542, 3.272, 13.84], [6.097, 0.002, 8.644], [10.23, 2.626, 14.3], [12.151, 0.001, 4.16], [10.803, 6.34, 3.818], [10.433, 12.087, 13.085], [8.229, 3.69, 11.827], [1.063, 0.078, 5.695], [9.633, 11.599, 2.2], [4.5, 13.759, 14.294], [12.625, 13.025, 7.048], [9.703, 3.641, 8.437], [0.83, 13.748, 13.265], [3.027, 2.15, 2.911], [1.815, 6.569, 1.678], [3.386, 13.407, 10.414], [12.861, 9.6, 2.994], [8.567, 9.333, 7.162], [6.462, 3.178, 1.16], [8.368, 5.004, 9.926]]}}, "structure_relaxed_by_dft": {"cubic_cell_side_angstrom": 14.445, "positions_angstrom": {"P": [[7.528, 14.306, 13.045], [8.859, 12.403, 11.157], [12.526, 3.758, 2.164], [1.243, 11.293, 6.862], [13.984, 0.996, 13.32], [10.249, 4.239, 12.553], [0.626, 2.449, 0.191], [2.934, 14.167, 6.812]], "Se": [[1.953, 10.352, 11.959], [12.36, 4.799, 9.833], [3.429, 8.283, 3.09], [6.322, 7.042, 4.731], [6.306, 0.514, 5.073], [3.643, 6.529, 7.127], [10.595, 9.502, 3.22], [10.194, 6.156, 6.16], [5.096, 3.677, 8.401], [5.547, 13.932, 1.85], [13.649, 4.285, 6.689], [0.634, 12.09, 4.801], [11.575, 13.76, 9.08], [3.468, 11.986, 6.694], [7.783, 0.512, 6.911], [13.46, 7.757, 11.689], [2.455, 2.696, 6.187], [14.065, 8.996, 9.835], [0.339, 12.507, 0.79], [0.814, 8.322, 0.426], [3.311, 7.474, 9.488], [6.581, 8.578, 1.406], [2.902, 10.418, 2.304], [2.491, 1.924, 11.706], [3.675, 9.299, 13.193], [2.751, 3.69, 8.33], [5.762, 2.792, 4.761], [6.802, 12.317, 12.249], [1.507, 9.091, 6.338], [4.362, 5.739, 4.433], [11.967, 10.995, 11.509], [0.148, 1.995, 11.382], [12.195, 8.191, 8.546], [12.18, 0.534, 1.656], [8.455, 9.147, 11.03], [2.93, 5.782, 11.026], [4.932, 5.059, 1.069], [9.001, 7.83, 12.889], [7.211, 11.205, 7.043], [5.75, 1.883, 9.747], [8.774, 4.236, 6.41], [12.581, 9.208, 6.507], [3.885, 8.791, 6.614], [5.689, 1.258, 13.068], [6.348, 8.468, 10.228], [7.628, 6.911, 2.831], [12.488, 12.774, 0.889], [11.495, 2.998, 11.085], [5.042, 4.969, 11.779], [8.87, 12.694, 4.166], [8.42, 14.157, 0.502], [10.386, 4.351, 1.52], [5.638, 6.293, 13.654], [14.188, 5.605, 11.084], [12.561, 2.22, 6.766], [13.005, 8.526, 0.95], [10.983, 1.859, 5.023], [4.32, 10.813, 0.413], [8.425, 9.313, 0.191], [8.898, 0.294, 11.295], [13.814, 4.333, 0.304], [0.953, 4.192, 5.135], [6.892, 11.482, 4.759], [3.075, 11.019, 10.011], [11.214, 11.151, 6.287], [3.608, 14.191, 3.155], [13.021, 12.949, 10.744], [6.978, 7.622, 8.062], [13.027, 5.649, 3.359], [7.508, 3.485, 3.327], [1.798, 14.282, 8.856], [0.819, 1.526, 2.235], [2.536, 3.257, 13.678], [6.166, 14.361, 8.498], [10.161, 2.741, 14.258], [11.934, 14.413, 4.0], [10.826, 6.389, 3.95], [10.266, 11.868, 12.887], [8.132, 3.725, 11.829], [0.969, 14.331, 5.554], [9.551, 11.454, 2.324], [4.572, 13.931, 14.12], [12.453, 12.988, 7.04], [9.62, 3.546, 8.467], [0.965, 13.667, 13.235], [3.063, 2.024, 2.906], [1.881, 6.802, 1.832], [3.425, 13.339, 10.264], [12.901, 9.727, 3.046], [8.498, 9.271, 7.408], [6.487, 3.262, 1.236], [8.275, 4.997, 9.874]]}}, "run_times": ["melt and quench on a learned NEP in LAMMPS, and an anneal on PET-MAD-S 1.6, 6 runs (100 atoms): 929 to 1,191 s each on 4 vCPUs (AMD EPYC, Intel Xeon).", "r²SCAN+rVV10 relaxation in VASP, 6 runs (100 atoms): 508 to 1,974 s each on 16 vCPUs (AMD EPYC, Intel Xeon).", "r²SCAN response to a field in VASP, 3 runs (100 atoms): 3,141 to 3,358 s each on 16 vCPUs (AMD EPYC).", "r²SCAN+rVV10 force constants in VASP, 3 runs (100 atoms): 658 to 924 s each on 16 vCPUs (AMD EPYC).", "r²SCAN+rVV10 elastic constants in VASP, 6 runs (100 atoms): 680 to 2,019 s each on 16 vCPUs (AMD EPYC, Intel Xeon).", "HSE06 levels in VASP, 4 runs (100 atoms): 271 to 334 s each on 16 vCPUs (AMD EPYC).", "r²SCAN optical spectrum in VASP, 4 runs (100 atoms): 594 to 1,128 s each on 16 vCPUs (AMD EPYC).", "r²SCAN response to a field in VASP, with no result: 140 s on 16 vCPUs (AMD EPYC)."]}